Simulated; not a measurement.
{"formula": "CaPdGeO5", "space_group": "C2/c", "property": "effective masses", "method": {"name": "r²SCAN without spin–orbit coupling or phonons, as the bare bands' conductivity masses, averaged over each edge's carriers at 300 K", "program": "The DFT code and BoltzTraP2 26.3.1"}, "notes": ["A carrier's mass is the harmonic mean over directions.", "The distance to the next band is the least at one k-point, among the states within 0.1 eV of the edge.", "Coordinates of k are in the reciprocal axes of the conventional cell."], "caution": "Some of these results are doubtful; see the notes after them.", "structure": {"cell": {"a": 6.626, "b": 8.957, "c": 7.149, "beta": 114.72}, "sites": [["Ca", "4e", 0, 0.3366, 0.25], ["Pd", "4a", 0, 0, 0], ["Ge", "4e", 0, 0.6893, 0.25], ["O", "4e", 0, 0.0889, 0.25], ["O", "8f", 0.1143, 0.2048, 0.6117], ["O", "8f", 0.1849, 0.4368, 0.9321]], "relaxed_in": "r²SCAN", "starting_structure": "a calculated one from the Alexandria database"}, "values": {"electron_mass_mₑ": 0.99, "electron_masses_by_direction_mₑ": {"at 12° from the normal to the bc plane": 0.61, "along b": 0.9, "at 12° from c": 3.7}, "electron_density_of_states_mass_mₑ": 1.2, "effective_density_of_conduction_states_at_300_K_per_cm3": 3.2e+19, "conduction_bottom_at": "zone-boundary point k = (0, 1, 0)", "distance_to_the_next_conduction_band_eV": 0.35, "hole_mass_mₑ": 2.2, "hole_masses_by_direction_mₑ": {"along c": 0.88, "along b": 5.7, "normal to the bc plane": 12}, "hole_density_of_states_mass_mₑ": 6.1, "effective_density_of_valence_states_at_300_K_per_cm3": 3.8e+20, "valence_top_at": "near k = (0, 0.47, 0)", "distance_to_the_next_valence_band_eV": 1.15}, "ground_state": {"method": "r²SCAN", "program": "dft", "energy_above_hull_meV_per_atom": 36, "magnetic_order": "none"}, "notes_on_the_results": {"notes": ["The gap of these bands, 0.44 eV, is well under HSE06's with spin–orbit coupling, 1.75, so their edges may be other states than the real ones, or have other shapes.", "The remaining notes are on the crystal's structure and ground state.", "In r²SCAN, a gap as narrow as this crystal's is often half the real one, or less."], "on_the_method": {"known_error": "These bands' gap is far from HSE06's, which our tests don't cover, and a light band's mass can then be off by a factor of two or more."}}, "run_times": {"this_property": ["r²SCAN single point with band energies, 5 runs (16 atoms, 144 k-points): from 12 s (bands at 88 k-points) to 21 s (bands at 294 k-points) on 16 vCPUs (AMD EPYC), summing to 87 s.", "r²SCAN single point with band energies (16 atoms, 144 k-points, bands at 1 k-point): 17 s on 4 vCPUs (AMD EPYC).", "BoltzTraP2, band interpolation and Boltzmann transport (16 atoms, 3 bands, 601 irreducible k-points): 7 s on 4 vCPUs (AMD EPYC).", "Together these used 25 vCPU-minutes."]}}